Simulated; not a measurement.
{"formula": "C40H28N2NiO6", "space_group": "P-1", "property": "electric field gradients and quadrupole couplings", "method": {"name": "r²SCAN+rVV10", "program": "our DFT code", "known_error": "In our tests on 74 crystals, none a known magnet or with a U, 83 quadrupole couplings lay typically 10% from the measured ones, but small ones can be far off, and in four salts with nearly degenerate d orbitals Fe's Mössbauer splittings were mostly 1.6 to 3 times too large."}, "notes": ["The gradients are for atoms at rest. Vzz is the tensor's principal value of largest size. A coupling is the size of eQVzz/h, for the isotope's tabulated quadrupole moment Q (Stone, IAEA, INDC(NDS)-0833, 2021). A site's number counts its element's sites in the structure's order.", "The gradient at Ni is less sure than the known error says. In our repeats of gradients over 0.3 × 10²¹ V/m² that passed our other checks, our DFT code's and VASP's sizes differed by over a quarter at 17 of 48 sites of Ni and 12 of 44 of Ir, against 4% of all others.", "The gradients are those of the magnetic state, whose order, uneven filling of the orbitals or slight distortion can give a site a gradient or an asymmetry that the structure's symmetry forbids. Where it makes a site's atoms differ, the largest is given. An NQR line leaves out the hyperfine field of that order, which would split it.", "Our tests had no ²H, and no ¹⁴N in a molecule. Where water or a CH₃, NH₃ or NH₄ group turns, a measured coupling is an average, and can be far smaller.", "The remaining notes are on the crystal's structure and ground state.", "Without a U, the gap in r²SCAN+rVV10 of a compound with moments on an open d shell can be several times too narrow.", "r²SCAN+rVV10 can choose the wrong magnetic order, or give one to a crystal that really has none."], "caution": "Some of these results are doubtful; see the notes after them.", "values": {"sites": {"N": {"Vzz_1e21_V_per_m2": -7.37, "asymmetry": 0.27, "Vzz_axis": "at 59° to its shortest bond (to C)", "isotope": "14N", "quadrupole_coupling_size_MHz": 3.64, "highest_NQR_line_MHz": 2.97}, "H1": {"Vzz_1e21_V_per_m2": 2.83, "asymmetry": 0.04, "isotope": "2H", "quadrupole_coupling_size_MHz": 0.196, "highest_NQR_line_MHz": 0.149}, "H2": {"Vzz_1e21_V_per_m2": 2.9, "asymmetry": 0.07, "isotope": "2H", "quadrupole_coupling_size_MHz": 0.2, "highest_NQR_line_MHz": 0.154}, "H3": {"Vzz_1e21_V_per_m2": 2.9, "asymmetry": 0.06, "isotope": "2H", "quadrupole_coupling_size_MHz": 0.2, "highest_NQR_line_MHz": 0.153}, "H4": {"Vzz_1e21_V_per_m2": 2.87, "asymmetry": 0.06, "isotope": "2H", "quadrupole_coupling_size_MHz": 0.198, "highest_NQR_line_MHz": 0.151}, "H5": {"Vzz_1e21_V_per_m2": 2.92, "asymmetry": 0.06, "isotope": "2H", "quadrupole_coupling_size_MHz": 0.202, "highest_NQR_line_MHz": 0.155}, "H6": {"Vzz_1e21_V_per_m2": 2.82, "asymmetry": 0.07, "isotope": "2H", "quadrupole_coupling_size_MHz": 0.195, "highest_NQR_line_MHz": 0.15}, "H7": {"Vzz_1e21_V_per_m2": 2.79, "asymmetry": 0.05, "isotope": "2H", "quadrupole_coupling_size_MHz": 0.193, "highest_NQR_line_MHz": 0.147}, "H8": {"Vzz_1e21_V_per_m2": 2.79, "asymmetry": 0.03, "isotope": "2H", "quadrupole_coupling_size_MHz": 0.193, "highest_NQR_line_MHz": 0.146}, "H9": {"Vzz_1e21_V_per_m2": 2.89, "asymmetry": 0.05, "isotope": "2H", "quadrupole_coupling_size_MHz": 0.2, "highest_NQR_line_MHz": 0.152}, "H10": {"Vzz_1e21_V_per_m2": 2.9, "asymmetry": 0.07, "isotope": "2H", "quadrupole_coupling_size_MHz": 0.2, "highest_NQR_line_MHz": 0.154}, "H11": {"Vzz_1e21_V_per_m2": 2.85, "asymmetry": 0.06, "isotope": "2H", "quadrupole_coupling_size_MHz": 0.197, "highest_NQR_line_MHz": 0.151}, "H12": {"Vzz_1e21_V_per_m2": 2.91, "asymmetry": 0.06, "isotope": "2H", "quadrupole_coupling_size_MHz": 0.201, "highest_NQR_line_MHz": 0.154}, "H13": {"Vzz_1e21_V_per_m2": 2.92, "asymmetry": 0.07, "isotope": "2H", "quadrupole_coupling_size_MHz": 0.202, "highest_NQR_line_MHz": 0.155}, "H14": {"Vzz_1e21_V_per_m2": 2.91, "asymmetry": 0.05, "isotope": "2H", "quadrupole_coupling_size_MHz": 0.201, "highest_NQR_line_MHz": 0.153}, "Ni": {"Vzz_1e21_V_per_m2": -1.92, "asymmetry": 0.52, "isotope": "61Ni", "quadrupole_coupling_size_MHz": 7.54, "highest_NQR_line_MHz": 3.93}, "C1": {"Vzz_1e21_V_per_m2": 3.16, "asymmetry": 0.09}, "C2": {"Vzz_1e21_V_per_m2": 3.16, "asymmetry": 0.28}, "C3": {"Vzz_1e21_V_per_m2": 2.97, "asymmetry": 0.16}, "C4": {"Vzz_1e21_V_per_m2": 2.97, "asymmetry": 0.17}, "C5": {"Vzz_1e21_V_per_m2": 2.34, "asymmetry": 0.59}, "C6": {"Vzz_1e21_V_per_m2": -1.86, "asymmetry": 0.68}, "C7": {"Vzz_1e21_V_per_m2": 2.85, "asymmetry": 0.2}, "C8": {"Vzz_1e21_V_per_m2": 3.17, "asymmetry": 0.92}, "C9": {"Vzz_1e21_V_per_m2": 3.51, "asymmetry": 0.64}, "C10": {"Vzz_1e21_V_per_m2": 1.82, "asymmetry": 0.22}, "C11": {"Vzz_1e21_V_per_m2": -3.68, "asymmetry": 0.34}, "C12": {"Vzz_1e21_V_per_m2": 3.18, "asymmetry": 0.79}, "C13": {"Vzz_1e21_V_per_m2": 3.07, "asymmetry": 0.77}, "C14": {"Vzz_1e21_V_per_m2": 3.0, "asymmetry": 0.25}, "C15": {"Vzz_1e21_V_per_m2": 2.19, "asymmetry": 0.38}, "C16": {"Vzz_1e21_V_per_m2": 4.06, "asymmetry": 0.02}, "C17": {"Vzz_1e21_V_per_m2": 2.7, "asymmetry": 0.15}, "C18": {"Vzz_1e21_V_per_m2": 3.05, "asymmetry": 0.06}, "C19": {"Vzz_1e21_V_per_m2": 3.05, "asymmetry": 0.13}, "C20": {"Vzz_1e21_V_per_m2": 2.86, "asymmetry": 0.15}, "O1": {"Vzz_1e21_V_per_m2": 13.5, "asymmetry": 0.45, "isotope": "17O", "quadrupole_coupling_size_MHz": 8.35, "highest_NQR_line_MHz": 2.42}, "O2": {"Vzz_1e21_V_per_m2": -12.0, "asymmetry": 0.61, "isotope": "17O", "quadrupole_coupling_size_MHz": 7.43, "highest_NQR_line_MHz": 2.1}, "O3": {"Vzz_1e21_V_per_m2": 15.8, "asymmetry": 0.16, "isotope": "17O", "quadrupole_coupling_size_MHz": 9.76, "highest_NQR_line_MHz": 2.91}}}, "structure": {"cell": {"a": 7.965, "b": 9.947, "c": 10.823, "alpha": 113.84, "beta": 96.99, "gamma": 106.4}, "sites": [["N", "2i", 0.2447, 0.061, 0.9384], ["H", "2i", 0.0246, 0.5748, 0.8999], ["H", "2i", 0.0562, 0.1143, 0.7186], ["H", "2i", 0.0869, 0.927, 0.5187], ["H", "2i", 0.1092, 0.3639, 0.926], ["H", "2i", 0.1779, 0.7225, 0.5445], ["H", "2i", 0.2107, 0.8296, 0.8146], ["H", "2i", 0.3043, 0.2971, 0.06], ["H", "2i", 0.2769, 0.8274, 0.1241], ["H", "2i", 0.3399, 0.0453, 0.3991], ["H", "2i", 0.4082, 0.5905, 0.7286], ["H", "2i", 0.3847, 0.6183, 0.9724], ["H", "2i", 0.459, 0.5657, 0.1862], ["H", "2i", 0.508, 0.1635, 0.6497], ["H", "2i", 0.5108, 0.8925, 0.7636], ["Ni", "1a", 0, 0, 0], ["C", "2i", 0.0189, 0.2055, 0.7057], ["C", "2i", 0.0001, 0.5356, 0.1907], ["C", "2i", 0.0487, 0.3466, 0.8227], ["C", "2i", 0.0619, 0.8174, 0.4263], ["C", "2i", 0.0836, 0.5583, 0.3237], ["C", "2i", 0.1164, 0.2899, 0.2382], ["C", "2i", 0.1136, 0.702, 0.4412], ["C", "2i", 0.142, 0.4403, 0.3416], ["C", "2i", 0.1833, 0.1887, 0.2798], ["C", "2i", 0.2829, 0.2511, 0.4227], ["C", "2i", 0.3039, 0.4047, 0.5176], ["C", "2i", 0.3021, 0.9507, 0.8561], ["C", "2i", 0.3567, 0.2121, 0.9953], ["C", "2i", 0.3583, 0.1646, 0.4725], ["C", "2i", 0.3964, 0.4718, 0.6586], ["C", "2i", 0.412, 0.8572, 0.1087], ["C", "2i", 0.4501, 0.2302, 0.6115], ["C", "2i", 0.4704, 0.9865, 0.8292], ["C", "2i", 0.4686, 0.3841, 0.7045], ["C", "2i", 0.4715, 0.7422, 0.0247], ["O", "2i", 0.0339, 0.2321, 0.1065], ["O", "2i", 0.1531, 0.0495, 0.1887], ["O", "2i", 0.2345, 0.4935, 0.4773]], "relaxed_in": "r²SCAN+rVV10", "starting_structure": "a measured one from the Crystallography Open Database"}, "ground_state": {"method": "r²SCAN+rVV10", "program": "our DFT code", "energy_above_hull_meV_per_atom": 211, "magnetic_order": "ferromagnetic", "kind_of_order_is_decided_in_this_method": false}, "notes_on_the_results": {"notes": ["By Löwdin's projections, N's p orbital along the axis of Vzz holds 1.56 electrons, and the two across it 1.18 each on average. These counts move charge from anions to cations, so they compare only between sites with like neighbours, and to about 0.03 electron. In our tests such counts followed large changes of a gradient, but not always those of about 10%.", "Where the asymmetry is near 1, Vzz's sign and axis say little.", "The remaining notes are on the crystal's structure and ground state.", "Its volume ends 7% smaller than in the measured structure from which it began. The calculation leaves out thermal and zero-point expansion.", "The magnetic order is undecided, since the lowest states are too close to rank with confidence. The spins lie 8.0 Å or more apart and hardly couple, so they would be paramagnetic at all but the lowest temperatures."]}, "run_times": {"this_property": ["Our DFT code, r²SCAN+rVV10 single point with electric field gradients (77 atoms, 64 k-points, spin-polarised): 3.0 min on 16 vCPUs (Intel Xeon).", "Our DFT code, r²SCAN+rVV10 single point (77 atoms, 64 k-points, spin-polarised): 2.9 min on 16 vCPUs (AMD EPYC).", "Together these used 94 vCPU-minutes."]}}